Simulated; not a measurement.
{"material": "amorphous SiO₂/largely crystalline HfO₂ with an oxide layer of 50% Al and 50% La", "family": "dipole layers between amorphous silica and largely crystalline hafnia", "design": {"dopant": "Al", "codopant": "La", "share": 50}, "added_cations_1e14_per_cm2": {"Al": 3.63, "La": 3.63}, "method": "Learned potentials made this structure. NEP89 quenched the two films, and PET-MAD relaxed them, and then, with every mass set to 25 u, melted the middle of the stack at 5000 K, held it at 3200 K for 4.5 ps, cooled it to 1400 K in 9 ps and then to 100 K, and relaxed it. r²SCAN at 500 eV (PAW, Γ point, dipole correction) then relaxed it for up to 12 steps, towards 0.12 eV/Å. Atoms tagged 0 stayed where the potentials put them, and those tagged 2 moved as one body. The undoped stacks' and crystalline oxides' values were calculated beforehand in the DFT code, with the same PAW files. A threshold shift is the vacuum step of a blank, which is the same stack with a layer of HfO₂, less this stack's.", "check_against_measurements": "This method missed its check: for six elements, differences between mean shifts were 0.32 V off, where 0.25 was allowed and predicting no change gives 0.44. That supports a large change's direction, and not its size. The other quantities are unchecked. Measured with Al alone, in other stacks: +40 mV for each 10¹⁴/cm² (Suarez-Segovia et al., IEEE Electron Device Letters), and +0.12 V for 0.56 nm of its oxide (Zheng et al., IEEE Transactions on Electron Devices, 2022).", "limits": "There is no silicon channel, gate metal or fixed charge, and the layer was put at the interface by hand. The potentials have no explicit long-range electrostatics. PET-MAD's energies favour large dipoles more than r²SCAN's do, so it probably exaggerates differences between layers. The slab's free faces can set its gap. The melt's height is fixed by an assumed volume for each oxide, which the added thickness mostly repeats.", "note": "This is one small glass. Its step scatters from glass to glass by 0.6 to 1.2 V, depending on the layer, so only the mean of many is a prediction. A state's shares are as the DFT code divides it among the atoms, and another division would give other shares.", "zero_of_the_shifts": "The blank only adds HfO₂ to HfO₂, which should shift nothing, yet its vacuum step lies 0.26 ± 0.05 V from that of the stack with no layer, for an unknown cause. So the zero of these shifts is unsure by about that much, and those from the blank were mostly more negative than the measured ones.", "threshold_shift_of_all_cells_V": {"mean": -0.405, "standard_error": 0.08, "cells": 128, "mean_from_the_stack_with_no_layer": -0.14}, "r2SCAN": {"vacuum_step_hafnia_less_silica_eV": -3.052, "slab_gap_eV": 3.125, "highest_filled_state_shares": {"Si": 0.02, "O": 0.96, "Hf": 0.0, "Al": 0.02, "La": 0.0}, "lowest_empty_state_shares": {"Si": 0.0, "O": 0.39, "Hf": 0.6, "Al": 0.0, "La": 0.0}, "threshold_shift_V": 1.452, "largest_force_left_eV_per_angstrom": 2.924, "dopants": {"Al": {"effective_coordination_number": 4.17, "oxygen_bond_angstrom": 1.779, "share_of_its_oxygens_on_Si": 0.41, "share_of_its_oxygens_on_Hf": 0.53}, "La": {"effective_coordination_number": 5.54, "oxygen_bond_angstrom": 2.44, "share_of_its_oxygens_on_Si": 0.5, "share_of_its_oxygens_on_Hf": 0.55}}, "Si_O_Si_bridges": 41, "oxygens_on_one_Si": 14, "O_O_bonds": 0}, "structure_from_the_learned_potentials": {"cell_angstrom": [10.5, 10.5, 29.0], "elements": "Si Si Si Si O Si O O O O O O O O Si O Si O O O O Si Si O Si O Si Si O Si O Si O O Si O O Si Si O Si O O O Si O Si O O O O O O O O Si O O O Si O O O O O O Si O O O Si O O O O Hf Hf Hf O O Hf O Hf O Hf O O Hf O O Hf Hf O O Hf Hf O O Hf Hf O O O O Hf O O Hf O Hf O O Hf O O O O O O O Hf O O O O Hf Hf O O O O O Hf Hf O O O O O O O O Hf Hf Al O La O Al Al La O O O O O O O Al La O La O O", "tags": "10110101010010101001100110010000001010010001110011011111001011010101111012222222211112211112212111111122111221212121221211121121221112221212222211111111111111111111", "positions_angstrom": [[5.332, 3.102, 12.001], [0.029, 0.477, 6.246], [2.84, 4.691, 11.696], [1.375, 0.991, 9.878], [0.359, 4.674, 5.607], [8.118, 2.889, 11.435], [9.82, 3.483, 7.629], [7.957, 1.311, 11.63], [0.684, 6.24, 7.817], [4.869, 1.747, 12.686], [0.181, 1.954, 5.595], [3.672, 9.9, 7.898], [0.162, 7.217, 10.197], [10.15, 7.222, 5.618], [4.542, 3.999, 9.463], [7.643, 7.976, 5.696], [10.353, 5.998, 9.195], [6.54, 6.491, 7.494], [8.519, 3.264, 5.326], [2.775, 8.366, 9.934], [9.332, 8.211, 14.484], [5.299, 6.483, 8.506], [2.772, 0.63, 7.297], [0.283, 2.134, 10.263], [8.658, 10.339, 11.529], [7.267, 3.893, 7.548], [9.726, 9.904, 8.767], [0.333, 3.496, 11.115], [4.418, 3.445, 7.997], [9.18, 8.419, 6.122], [9.658, 9.838, 5.447], [4.358, 3.107, 6.427], [4.987, 6.878, 5.415], [2.139, 1.494, 8.525], [6.183, 7.69, 15.985], [1.559, 10.446, 6.455], [0.441, 6.57, 16.095], [0.732, 6.16, 6.187], [6.57, 6.749, 5.906], [5.188, 7.992, 9.108], [3.713, 6.039, 6.078], [9.44, 8.628, 7.742], [3.912, 6.239, 7.682], [5.175, 2.87, 10.408], [4.072, 9.164, 9.395], [2.449, 6.235, 11.922], [8.556, 4.02, 8.503], [9.779, 0.637, 7.691], [4.203, 4.233, 12.541], [4.553, 10.108, 10.624], [2.232, 6.563, 5.685], [10.149, 10.355, 12.098], [5.485, 5.32, 9.595], [7.8, 9.37, 12.567], [8.171, 3.242, 9.855], [8.142, 9.28, 14.155], [7.074, 5.351, 5.255], [8.817, 5.601, 8.826], [9.502, 3.493, 12.055], [9.993, 3.36, 6.018], [0.387, 4.704, 10.049], [2.314, 0.918, 11.146], [3.708, 4.437, 5.73], [0.66, 10.068, 9.507], [3.584, 1.677, 6.338], [1.622, 3.684, 12.112], [7.146, 3.866, 5.924], [3.123, 4.429, 10.116], [1.46, 8.142, 14.307], [8.602, 9.917, 9.941], [0.211, 7.979, 15.349], [5.812, 2.971, 5.693], [0.795, 5.655, 20.114], [0.749, 6.661, 23.692], [7.752, 6.66, 23.685], [4.252, 0.042, 22.214], [6.001, 2.706, 23.315], [7.751, 0.044, 22.216], [6.001, 4.177, 21.922], [9.503, 6.705, 21.729], [9.5, 2.706, 23.321], [2.634, 5.553, 17.942], [4.082, 9.386, 17.706], [7.796, 0.365, 20.07], [0.774, 9.477, 18.272], [6.002, 6.704, 21.729], [9.502, 4.177, 21.931], [8.982, 1.464, 16.233], [0.862, 8.099, 19.756], [4.359, 7.952, 19.329], [7.748, 9.522, 18.491], [7.752, 5.292, 22.212], [7.747, 3.854, 23.742], [9.416, 8.454, 18.283], [0.752, 5.294, 22.217], [6.446, 4.289, 16.165], [0.351, 9.368, 16.247], [7.769, 5.55, 20.162], [4.143, 4.146, 18.307], [2.274, 1.817, 19.484], [8.668, 0.252, 14.662], [4.2, 2.55, 19.874], [2.498, 1.457, 21.732], [2.5, 9.43, 21.931], [9.536, 1.683, 19.714], [0.659, 0.359, 20.074], [2.676, 2.88, 17.796], [0.749, 0.044, 22.218], [6.003, 1.454, 21.732], [6.047, 6.824, 19.552], [2.497, 6.708, 21.734], [7.548, 8.087, 19.936], [4.251, 5.292, 22.213], [6.338, 5.121, 18.148], [4.253, 6.659, 23.687], [2.574, 0.143, 18.446], [9.5, 9.428, 21.926], [4.252, 3.851, 23.74], [5.442, 10.445, 18.963], [6.002, 9.426, 21.925], [6.059, 1.708, 19.594], [2.999, 0.431, 13.594], [7.86, 2.878, 19.478], [0.751, 1.411, 23.692], [0.29, 1.945, 15.728], [9.613, 6.853, 19.636], [2.501, 2.706, 23.318], [9.348, 5.427, 18.225], [7.75, 9.102, 23.742], [0.748, 9.104, 23.743], [4.286, 5.451, 20.01], [8.289, 3.369, 16.749], [2.488, 6.849, 19.482], [2.5, 7.956, 23.319], [4.252, 9.101, 23.741], [0.751, 3.854, 23.745], [4.485, 4.517, 16.309], [7.751, 1.411, 23.691], [5.69, 2.641, 17.783], [4.25, 1.409, 23.686], [2.501, 4.178, 21.928], [9.5, 1.457, 21.735], [6.002, 7.954, 23.315], [9.5, 7.955, 23.315], [3.791, 0.514, 11.95], [2.363, 8.227, 17.726], [2.804, 6.425, 15.454], [6.59, 6.191, 15.518], [1.771, 7.347, 10.769], [5.809, 1.336, 16.524], [3.462, 2.458, 14.844], [6.862, 3.585, 12.236], [4.58, 7.982, 16.109], [4.36, 0.426, 16.36], [7.233, 0.462, 17.03], [2.08, 4.284, 15.179], [0.526, 2.873, 19.256], [9.563, 0.567, 18.009], [7.96, 4.481, 18.726], [0.85, 0.052, 13.927], [6.568, 8.029, 17.579], [0.636, 4.22, 17.008], [5.978, 2.538, 15.221], [6.851, 8.799, 15.01]]}, "structure_after_r2SCAN": {"cell_angstrom": [10.5, 10.5, 29.0], "elements": "Si Si Si Si O Si O O O O O O O O Si O Si O O O O Si Si O Si O Si Si O Si O Si O O Si O O Si Si O Si O O O Si O Si O O O O O O O O Si O O O Si O O O O O O Si O O O Si O O O O Hf Hf Hf O O Hf O Hf O Hf O O Hf O O Hf Hf O O Hf Hf O O Hf Hf O O O O Hf O O Hf O Hf O O Hf O O O O O O O Hf O O O O Hf Hf O O O O O Hf Hf O O O O O O O O Hf Hf Al O La O Al Al La O O O O O O O Al La O La O O", "tags": "10110101010010101001100110010000001010010001110011011111001011010101111012222222211112211112212111111122111221212121221211121121221112221212222211111111111111111111", "positions_angstrom": [[5.322, 3.118, 11.964], [0.029, 0.477, 6.246], [2.806, 4.614, 11.541], [1.375, 0.961, 9.85], [0.359, 4.674, 5.607], [8.085, 2.874, 11.426], [9.82, 3.483, 7.629], [7.841, 1.304, 11.627], [0.684, 6.24, 7.817], [4.831, 1.775, 12.672], [0.181, 1.954, 5.595], [3.672, 9.9, 7.898], [0.22, 7.169, 10.286], [10.15, 7.222, 5.618], [4.581, 3.992, 9.438], [7.643, 7.976, 5.696], [10.378, 6.023, 9.219], [6.54, 6.491, 7.494], [8.519, 3.264, 5.326], [2.791, 8.456, 10.218], [9.581, 7.754, 13.899], [5.299, 6.483, 8.506], [2.772, 0.63, 7.297], [0.262, 2.065, 10.262], [8.533, 10.348, 11.347], [7.267, 3.893, 7.548], [9.726, 9.904, 8.767], [0.29, 3.46, 11.058], [4.418, 3.445, 7.997], [9.18, 8.419, 6.122], [9.658, 9.838, 5.447], [4.358, 3.107, 6.427], [4.987, 6.878, 5.415], [2.139, 1.494, 8.525], [6.572, 7.282, 15.49], [1.559, 10.446, 6.455], [1.151, 6.31, 14.992], [0.732, 6.16, 6.187], [6.57, 6.749, 5.906], [5.137, 7.966, 9.133], [3.713, 6.039, 6.078], [9.44, 8.628, 7.742], [3.912, 6.239, 7.682], [5.219, 2.852, 10.381], [4.031, 9.139, 9.416], [2.499, 6.128, 11.922], [8.556, 4.02, 8.503], [9.779, 0.637, 7.691], [4.218, 4.286, 12.398], [4.68, 10.177, 10.49], [2.232, 6.563, 5.685], [10.051, 10.358, 11.802], [5.504, 5.311, 9.596], [7.811, 9.221, 12.298], [8.159, 3.23, 9.858], [8.466, 8.921, 13.751], [7.074, 5.351, 5.255], [8.817, 5.601, 8.826], [9.485, 3.427, 12.055], [9.993, 3.36, 6.018], [0.353, 4.65, 10.006], [2.332, 0.885, 11.143], [3.708, 4.437, 5.73], [0.67, 10.035, 9.484], [3.584, 1.677, 6.338], [1.621, 3.595, 12.002], [7.146, 3.866, 5.924], [3.11, 4.345, 9.998], [1.419, 8.046, 12.859], [8.469, 9.997, 9.769], [0.667, 7.68, 14.309], [5.812, 2.971, 5.693], [1.31, 5.272, 19.427], [1.285, 6.227, 23.02], [8.288, 6.226, 23.013], [4.788, -0.392, 21.543], [6.537, 2.272, 22.643], [8.287, -0.39, 21.544], [6.537, 3.743, 21.25], [10.04, 6.271, 21.058], [10.036, 2.272, 22.65], [3.203, 5.169, 17.322], [4.551, 8.973, 17.17], [8.329, -0.104, 19.428], [1.261, 9.086, 17.455], [6.539, 6.27, 21.057], [10.038, 3.743, 21.259], [9.191, 1.328, 15.675], [1.314, 7.75, 19.045], [4.835, 7.532, 18.769], [8.303, 9.047, 17.872], [8.288, 4.858, 21.54], [8.283, 3.42, 23.07], [9.927, 8.071, 17.474], [1.288, 4.86, 21.546], [6.99, 3.904, 15.505], [1.05, 8.923, 15.345], [8.255, 5.107, 19.501], [4.682, 3.767, 17.708], [2.787, 1.389, 18.845], [9.1, -0.217, 14.399], [4.716, 2.206, 19.211], [3.034, 1.023, 21.06], [3.036, 8.996, 21.259], [10.057, 1.252, 19.028], [1.196, -0.067, 19.39], [3.149, 2.518, 17.195], [1.285, -0.39, 21.546], [6.539, 1.02, 21.06], [6.543, 6.384, 18.931], [3.034, 6.274, 21.062], [8.163, 7.632, 19.31], [4.787, 4.858, 21.542], [6.78, 4.738, 17.493], [4.789, 6.225, 23.016], [2.982, -0.175, 17.597], [10.036, 8.994, 21.254], [4.788, 3.417, 23.068], [5.649, 10.061, 18.61], [6.538, 8.992, 21.253], [6.575, 1.265, 18.9], [3.259, -0.05, 13.424], [8.397, 2.465, 18.827], [1.287, 0.977, 23.021], [0.516, 1.802, 15.188], [10.109, 6.551, 19.001], [3.037, 2.272, 22.646], [9.81, 5.238, 17.576], [8.286, 8.668, 23.071], [1.284, 8.67, 23.071], [4.853, 5.038, 19.38], [8.826, 3.3, 16.371], [2.967, 6.485, 18.841], [3.036, 7.522, 22.647], [4.788, 8.667, 23.07], [1.288, 3.42, 23.073], [5.025, 3.912, 15.557], [8.288, 0.977, 23.02], [6.109, 2.253, 17.098], [4.786, 0.975, 23.015], [3.037, 3.744, 21.257], [10.037, 1.023, 21.064], [6.538, 7.52, 22.643], [10.036, 7.521, 22.644], [3.902, 0.419, 11.831], [2.858, 7.838, 17.147], [3.433, 5.864, 14.621], [7.027, 5.841, 14.956], [1.664, 7.578, 11.211], [6.39, 0.915, 15.908], [3.557, 1.861, 14.824], [6.848, 3.593, 12.271], [4.976, 7.524, 15.574], [4.993, -0.04, 15.799], [7.65, 0.232, 16.869], [2.493, 3.886, 14.775], [1.066, 2.48, 18.717], [10.114, 0.226, 17.261], [8.484, 4.101, 18.036], [0.986, 0.118, 13.35], [6.94, 7.637, 17.091], [1.066, 3.975, 16.505], [7.342, 1.936, 14.784], [7.243, 8.508, 14.721]]}, "run_times": ["melt and quench of 2 cells with the learned potential PET-MAD, 64 runs (164 atoms): 2,289 to 4,539 s each on 4 vCPUs (AMD EPYC, Intel Xeon).", "r²SCAN relaxation, 128 runs (164 atoms): 127 to 995 s each on 16 vCPUs (AMD EPYC, Intel Xeon).", "HSE06 single point, 4 runs (164 atoms): 463 to 758 s each on 16 vCPUs (AMD EPYC)."]}